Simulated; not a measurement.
{"property": "adsorption energy", "adsorbate": "Hacac", "adsorbate_name": "acetylacetone (enol)", "adsorbate_formula": "C5H8O2", "surface": "bare Pd(111)", "series": ["Adsorption of Hacac on the close-packed faces of bare metals, changing the metal"], "definition": "The energy of the slab with one adsorbate, less those of the relaxed clean slab and the free adsorbate, so that a negative one means binding. It has no zero-point, thermal or spin–orbit term.", "method": "Plane-wave PAW DFT, with a dipole correction and Gaussian smearing of 0.2 eV, extrapolated to none. r²SCAN+rVV10 relaxed the slabs at a cutoff of 570 eV with a shifted 2×2 mesh, and their energies are single points with a shifted 3×3 mesh. rev-vdW-DF2 and vdW-DF2 each relaxed the lowest structure and its references again, with no search of its own (so a looser form may be lower in it) and with the slab scaled to its own lattice, at 510 eV (570 for vdW-DF2). The free adsorbate is in a box, at Γ with 0.01 eV of smearing, relaxed from a conformer that the learned potential OrbMol chose. The DFT code's cutoffs are the middle of a smooth edge, and its single points have its search for lower electronic states. The slab's runs have no spin, though r²SCAN+rVV10 would lower the clean one's free energy at this smearing by 0.43 eV by making it magnetic, which is probably an artefact.", "slab": "The slab was cut from the bulk crystal, with 4 atomic layers. The lowest 2 are held at the bulk's places. Its cell has 64 Pd, and one adsorbate on one side, which is 0.95 per nm².", "search": "The learned potential PET-MAD with D3 and another learned potential proposed poses from 240 starts and 48 further moves. DFT took a few steps in 10 trials, and went on to relax 4. The search was for the whole molecule, and didn't look for its reactions, whose products may lie much lower. Starts were put in contact, so a barrier may lie between the gas and a structure here.", "known_errors": "Against 16 measured energies of NH₃ and small organic molecules on Cu, Ag, Au and Pt, r²SCAN+rVV10 failed our check. It missed them by 0.22 eV on average (31% of their mean), always binding too strongly, and changes between like cases by 0.22 eV (42%). The other methods' errors in the energies were 11% in rev-vdW-DF2, 34% in vdW-DF2 and 55% in RPBE (4 cases). Against the RPA on its own structures, on Cu, Ru, Mo and TiN, r²SCAN+rVV10 bound molecules more strongly by 0.42 eV on average (44%, in 38 cases), and atoms and radicals by 0.45 eV (12%, in 17). rev-vdW-DF2 did so by 21% and 13%. In 70 random cases, two searches that were at least as thorough as this one differed by over 0.05 eV in five (by up to 1.2 eV, or about 50%), and in a sixth only one of them found a minimum with the molecule whole. So a lower structure is missed in a few per cent or more. In 25 cases, 1.3 to 2 times the area moved the energy by 0.02 eV on average (1%), and 0.19 at most. On ten metallic faces two more held layers moved CO's and O's energies by 0.06 eV on average (2%), and by 0.13 at most.", "adsorption_energy_eV": {"r²SCAN+rVV10": -1.63, "rev-vdW-DF2": -1.19, "vdW-DF2": -0.68}, "agreement": "The 3 functionals agree on the sign. They span 0.95 eV, or 58% of r²SCAN+rVV10's value.", "log10_of_the_desorption_rate_per_s": {"about": "Only an estimate, which takes the binding energy for the barrier. Its prefactor of 1e16 per second is assumed, and could be off by two or three powers of ten. Each 0.1 eV of error in the energy is about another, and r²SCAN+rVV10 mostly binds too strongly, so the true rate is probably higher, and may lie outside the range. A reaction may come first.", "150 °C": {"r²SCAN+rVV10": -3, "range_over_the_functionals": [-3, 8]}, "300 °C": {"r²SCAN+rVV10": 2, "range_over_the_functionals": [2, 10]}}, "in_r²SCAN+rVV10": {"geometry": {"about": "A bond here is a distance within 0.4 Å of the sum of two covalent radii, or 0.3 Å with H.", "binding": "3 of its C are each bonded to 1 Pd of the surface; 1 of its O is bonded to 1 Pd of the surface.", "bonds_to_the_surface": {"adsorbate C (which had bonds to 2 C and 1 O) to surface Pd": {"ang": [2.19, 2.23], "bond_index_ICOBI": [0.36, 0.32]}, "adsorbate C (which had bonds to 2 C and 1 H) to surface Pd": {"ang": [2.23], "bond_index_ICOBI": [0.26]}, "adsorbate O (which had bonds to 1 C) to surface Pd": {"ang": [2.17], "bond_index_ICOBI": [0.23]}}, "height_of_its_lowest_O_over_the_outermost_Pd_ang": 2.04, "its_most_changed_bonds_free_and_adsorbed_ang": {"C–O": [[1.254, 1.317], [1.312, 1.344]], "C–C": [[1.376, 1.43], [1.426, 1.465], [1.501, 1.508], [1.486, 1.493]], "O–H": [[1.036, 1.0]]}, "largest_move_in_the_slab_but_for_H_ang": {"Pd": 0.14}, "shortest_distance_to_its_periodic_images_ang": 4.49}, "parts_of_the_energy_eV": {"straining_the_slab": 0.1, "straining_the_adsorbate": 0.93, "between_its_periodic_images_without_the_slab": -0.01, "joining_the_two_in_those_shapes": -2.65}, "rVV10's_term_within_the_whole_eV": -0.72, "bader_charges_e": {"net_on_the_adsorbate's_atoms": -0.18, "at_its_closest_bonds_before_and_after": {"adsorbate C (which had bonds to 2 C and 1 O)": [0.91, 0.7], "adsorbate C (which had bonds to 2 C and 1 H)": [-0.05, -0.09], "adsorbate O (which had bonds to 1 C)": [-1.2, -1.13], "surface Pd": [-0.03, 0.06]}}, "dipole_of_the_free_adsorbate_debye": 3.12, "work_function_clean_and_covered_eV": [5.33, 4.45], "d_band_centre_of_the_clean_site_from_the_fermi_level_eV": {"Pd": -1.82}, "other_relaxed_structures": [{"binding": "3 of its C are each bonded to 1 Pd of the surface; 2 of its O are each bonded to 1 Pd of the surface.", "closest_bonds": ["adsorbate C (which had bonds to 2 C and 1 O) to surface Pd, 2.16 Å", "adsorbate C (which had bonds to 2 C and 1 H) to surface Pd, 2.19 Å"], "energy_from_the_same_zero_eV": -1.51}], "structure": {"about": "In Å, from the slab's nearest atom, with z along the outward normal.", "cell_ang": [[11.004, 0.0, 0.0], [-5.502, 9.529, 0.0], [0.0, 0.0, 28.0]], "adsorbate": ["C -2.93 -0.61 2.86", "C -1.94 0.24 2.10", "O -0.70 -0.22 2.04", "C -2.12 1.69 2.08", "C -1.04 2.59 2.31", "C -1.25 3.98 2.82", "O 0.20 2.13 2.55", "H -2.66 -0.56 3.93", "H -2.85 -1.65 2.54", "H -3.95 -0.26 2.74", "H -3.12 2.07 2.30", "H -0.47 4.65 2.45", "H -2.23 4.37 2.53", "H -1.18 3.96 3.92", "H 0.17 1.15 2.39"], "nearest_atoms_of_the_slab": ["Pd 0.00 0.00 0.00", "Pd -2.75 0.04 0.07", "Pd -1.41 2.47 0.11", "Pd -0.02 4.84 -0.04", "Pd -4.20 2.44 -0.03", "Pd -2.81 4.83 -0.04", "Pd 1.37 2.44 0.00", "Pd -4.16 -2.33 -0.03", "Pd -1.41 -2.39 -0.04", "Pd -5.53 0.04 -0.02", "Pd 1.35 -2.36 -0.03", "Pd -1.41 7.20 -0.03", "Pd 2.74 0.04 -0.02"]}}, "as_the_other_functionals_relaxed_it": {"rev-vdW-DF2": {"lattice_longer_by_percent": 0.6, "bond_from_its_C_to_Pd_ang": 2.22}, "vdW-DF2": {"lattice_longer_by_percent": 5.1, "binding": "Its O is near enough to the surface's Pd for a long or partial bond.", "distance_from_its_O_to_Pd_ang": 2.62}}, "orbital_levels_from_the_vacuum_eV": {"about": "An empty level within 1.2 eV of the vacuum is left out.", "r²SCAN+rVV10": {"free_adsorbate": {"highest_filled": -6.14, "lowest_empty": -2.11}}}, "runs_below": "They are those on the slab with its adsorbate, and any that ran out of memory. The references' had like inputs, and are left out with their warnings. The first steps were stopped after six on purpose, which the DFT code can call a failure.", "run_times": ["relaxations with a learned potential, and not DFT (79 atoms): 12 s on one shared H100.", "search for poses with the learned potential PET-MAD-S 1.6.0 and D3 (79 atoms): 1,614 s on 16 vCPUs (AMD EPYC).", "r²SCAN+rVV10 first steps from several poses in the DFT code, 3 runs (79 atoms): 694 to 1,507 s each on 8 vCPUs (AMD EPYC).", "r²SCAN+rVV10 relaxation, 4 runs (79 atoms): 371 to 810 s each on 8 vCPUs (AMD EPYC).", "r²SCAN+rVV10 single point, 2 runs (79 atoms): 432 to 1,094 s each on 8 vCPUs (AMD EPYC).", "rev-vdW-DF2 relaxation (79 atoms): 249 s on 8 vCPUs (AMD EPYC).", "rev-vdW-DF2 single point (79 atoms): 143 s on 8 vCPUs (AMD EPYC).", "vdW-DF2 relaxation (79 atoms): 1,622 s on 8 vCPUs (AMD EPYC).", "vdW-DF2 single point (79 atoms): 94 s on 16 vCPUs (AMD EPYC)."]}